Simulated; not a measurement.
{"formula": "Rb2PtI4Cl2", "space_group": "C2/m", "property": "orbital make-up of the electronic states", "method": {"name": "r²SCAN+rVV10, with Löwdin's projections of the states", "program": "our DFT code", "known_error": "In our tests on 61 crystals, our DFT code and VASP agreed within 0.05 eV on a centre and 1 point on a share nine times in ten, but another choice of orbitals often changes a share by 10 to 60% of itself, and typically moves a centre by 0.1 eV, or by 0.3 for an early metal's d and 0.7 for a metal's p."}, "notes": ["Our DFT code projects the states on free atoms' orbitals, made orthogonal by Löwdin's method, and our own script averages over energy, so counts and shares are approximate.", "A shell's centre is the mean energy of the middle 80% of its filled states, over all its element's atoms, and its marks are the means around their 10% and 90% points. Its count includes its share of the bonds, so a formally empty shell has one too.", "Energies are from the valence-band top, and states are counted down to −12 eV, or −17 for Rb 4p, I 5p and Cl 3p. A shell may have gaps between its marks, so its centre is a mean and needn't be a level. Weight in a distant band can pull a mark far out, and the centre too.", "The shares of the highest filled and the lowest empty state are means over any states that are degenerate with them. Those within 0.3 eV can differ, since a flatter band nearby can outweigh that state.", "The rest of the states lies in shells that aren't named, such as most elements' outer s, or in no orbital, as between the atoms. Most metals' empty p shells aren't projected on, so their neighbours' counts and shares take in part of that weight.", "These states are calculated without spin–orbit coupling, which would split I 5p, Pt 5d and Rb 4p."], "caution": "The crystal's structure or ground state is in some doubt; see the notes after the results.", "values": {"filled_shells": {"Rb 4p": {"electrons_per_atom": 6.0, "centre_eV": -10.03, "lower_mark_eV": -10.1, "upper_mark_eV": -10.0}, "Pt 5d": {"electrons_per_atom": 8.4, "centre_eV": -3.79, "lower_mark_eV": -5.0, "upper_mark_eV": -1.2}, "I 5p": {"electrons_per_atom": 5.3, "centre_eV": -1.69, "lower_mark_eV": -4.2, "upper_mark_eV": -0.6}, "Cl 3p": {"electrons_per_atom": 5.5, "centre_eV": -2.69, "lower_mark_eV": -5.1, "upper_mark_eV": -1.1}}, "shares_within_0.3_eV_of_the_valence_band_top_percent": {"I 5p": 99, "the rest": 1}, "shares_within_0.3_eV_of_the_conduction_band_bottom_percent": {"I 5p": 54, "Pt 5d": 33, "Cl 3p": 7, "the rest": 6}, "shares_of_the_highest_filled_state_percent": {"I 5p": 100}, "shares_of_the_lowest_empty_state_percent": {"I 5p": 55, "Pt 5d": 34, "Cl 3p": 4, "the rest": 7}}, "structure": {"cell": {"a": 12.962, "b": 7.754, "c": 7.928, "beta": 128.07}, "sites": [["Rb", "4i", 0.2481, 0, 0.7875], ["Pt", "2a", 0, 0, 0], ["I", "8j", 0.0266, 0.2435, 0.2656], ["Cl", "4i", 0.2278, 0, 0.1881]], "relaxed_in": "r²SCAN+rVV10", "starting_structure": "a calculated one from the Alexandria database"}, "ground_state": {"method": "r²SCAN+rVV10", "program": "our DFT code", "energy_above_hull_meV_per_atom": 17, "magnetic_order": "none"}, "notes_on_the_results": {"notes": ["The highest energy at which Rb 4p holds most of the states is −9.94 eV, and the next band begins 4.15 eV above that.", "The remaining notes are on the crystal's structure and ground state.", "In our tests on compounds of Rh, Ir, Pd, Pt or Au with oxygen or a halogen, so narrow a gap in r²SCAN+rVV10 was typically 45 to 65% narrower than HSE06's, which may itself be too wide."]}, "run_times": {"this_property": ["Our DFT code, r²SCAN+rVV10 single point with density of states (9 atoms, 6×6×6 k-mesh, 10×10×10 k-mesh for the density of states): 54 s on 16 vCPUs (Intel Xeon)."]}}